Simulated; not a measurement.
{"property": "capture of carriers at a defect's level", "host": "4H-SiC", "formula": "SiC", "space_group": "P6_3mc", "defect": "vanadium (V, which isn't a vacancy) on a site of Si next to an interstitial H", "symbol": "V_Si–H_i", "level": "(-1/-2)", "lies_on": "the quasi-cubic site of Si", "series": ["Capture at the levels of V_Si–H_i in 4H-SiC", "Capture at the (-1/-2) level of V_Si in 4H-SiC, alone and with a neighbouring defect", "Capture at the (-1/-2) level of H_i in 4H-SiC, alone and with a neighbouring defect"], "method": "Every value is calculated by DFT, and not measured, in our plane-wave PAW DFT code. Each is under its method's name: the screened hybrid HSE06; DD-r²SCAN, which is r²SCAN with a share of 1/ε∞ = 0.151 of unscreened exact exchange; the middle-range hybrid HISS; or plain r²SCAN, whose gap is too narrow. The cell has 160 sites, on r²SCAN's lattice, with a shifted 2×2×2 k-mesh and smooth cutoffs centred on 480 eV (HSE06 and HISS) and 510 eV (DD-r²SCAN and r²SCAN). Each charge's start came from a search of many sites, shapes and spins in r²SCAN and HSE06, on an earlier build. HSE06 relaxed those starts. To find two states that a downhill path joins, one charge's structure is then given the other charge and relaxed. Each method relaxed both states at those spins, and followed each along the line through the minima, with closed shells kept unpolarised. Lower electronic states were searched for at both minima's structures, and not at the other points. The points take a looser SCF tolerance than the default, which moved a test's energy by under 0.2 meV. Where the carrier leaves its orbital on the defect, the difference of the two curves is extended as a straight line. Levels have Kumagai and Oba's correction (Phys. Rev. B 89, 195205), and count from that method's own band edges. The ions beyond the cell are added, as a second vibration that a point charge displaces, to the relaxation energies, Huang–Rhys factors, light, barriers and cross-sections. Cross-sections follow Alkauskas, Yan and Van de Walle (Phys. Rev. B 90, 075202), on each method's anharmonic curves. All take HSE06's electron–phonon coupling with the bands within 26 meV of the edge, uncorrected for the cell's charge, and a point charge's Sommerfeld factor at HSE06's harmonic mean mass. That analysis is by our own code. There is no spin–orbit coupling, dispersion term, vibrational entropy or narrowing of the gap by vibrations.", "lab_check": {"result": "This kind missed most of the marks that were set before it was compared with measurements. Only its levels passed. The figures are HSE06's, mostly for Si, Ge and GaN, and no gate oxide or silicon nitride was checked.", "levels": "Passed in HSE06 and DD-r²SCAN, and missed in the other two. 55 of 57 were found, and missed by 0.13 eV on average (10% of the gap), and by up to 0.67. DD-r²SCAN's missed by 0.13, HISS's by 0.18 and r²SCAN's by 0.28. Differences within a host missed by 0.14 eV, which is 90% of their mean size, though those over 0.2 eV had the right sign in 93% of pairs. The only three in oxides (Ga₂O₃ and ZnO) were all about 0.4 eV too shallow (34 to 71% of their depth). HSE06's gaps of GaN and AlN are 8% too narrow, and the other hybrids' 5 to 16% too wide. Oxides' gaps may be further off.", "relaxation_energies": "Missed. 20 were too large by 0.17 eV on average (53% of the measured mean), as an offset and not a factor, and the other hybrids' were larger still. In GaN about 0.07 eV of that comes from how the measured ones are defined. Changes within a host were good to 28%, and those over 0.1 eV had the right sign in 96% of pairs. Ten phonon energies were 37% too low, largely as they leave out the ions beyond the cell.", "light": "Missed. All 16 energies were too low, by 0.45 eV on average (17%; DD-r²SCAN's missed by 12% and HISS's by 11%) and by up to 1.3 in ZnO, though changes over 0.2 eV within a host all had the right sign. Ten widths in GaN were within 11% on average, but their order was unreliable.", "cross_sections": "Missed badly. 30 of 44 got a value. The 16 that release under three times their relaxation energy were off by a median factor of 10, and by up to 10⁵. The other 14 were off by a median factor of about 6,000, and by up to 10¹⁰ or more, nearly all too low, as were all 7 at attractive centres.", "barriers": "Missed. The cross-sections' own had a value for only 11, which missed by 0.02 eV on average, or as much as their size. Of the 16 classical barriers on the curves, 8 were under 0.1 eV, and the rest were 0.12 to 2.3 eV. So a high barrier or a small cross-section here doesn't show that the real capture is slow."}, "known_error": "A random sample, of 69 levels of 25 defects, was repeated in HSE06 in a cell about twice as large, at one k-point. In gaps over 2 eV the levels moved by 0.3% of the gap on average, the relaxation energies by 1.5% of their mean and the barriers by 5% of theirs. In narrower gaps those were 1.3%, 7% and 27%, the last mostly in a few cases. Cross-sections typically moved under twofold, but at worst by over 10⁵ (in Ge). By the later, fuller set of those repeats, about one in nine distances between the minima, and one in seven Huang–Rhys factors, moved by 10% or more. Searching 26 crossings in all coordinates changed their barriers by about 20% of their mean, and lowered 5 by over 0.1 eV. In a small cell, VASP's HSE06 repeated 172 sums of the two relaxation energies to 0.3% of their mean in the wider gaps, and to 0.5% in the narrower. In one more it ended in another electronic state, and was 55% higher. A barrier that rests on an extended curve is rough. Searching 61 defects again, with three times the random moves, found a lower state at 7 of their 183 stable charges (4%).", "definitions": "Q is the mass-weighted distance along the straight line from the higher charge's minimum (x = 0) to the lower's (x = 1). A charge's relaxation energy is its energy at the other's structure above its own minimum. Its phonon energy is from the cell's curvature along Q about that minimum, and its Huang–Rhys factor counts the phonons in its relaxation. A barrier on the curves is the least classical energy at which the two states meet, with the carrier at its band's edge. Tunnelling or a crossing off the line can make a real activation energy far lower, and a repulsive centre's field adds to it. Marcus's is (released − λ)²/4λ, for the mean relaxation energy λ, where the two are within twofold. A capture is inverted if it releases more than the final charge's relaxation energy. Light's energies are vertical ones, between the level and that band's edge. They're given where they lie in the gap and both charges keep the carrier on the defect, and don't show that it glows. A width is at half height, for a Gaussian. It takes one vibration along the line for all those in the cell, and so is narrower than they would give wherever soft and stiff ones both take part. A cross-section is for direct capture by many phonons alone, into one final structure, and is the coefficient over √(3kT/m), with the density-of-states mass. It leaves out capture through excited or hydrogen-like states, other vibrations, Auger capture and light, so a real one can be far larger. The carrier is taken to be in its band, though many oxides trap holes by themselves. A host's atom between the sites, with an empty site beside it, has sometimes just swung aside by about 1 Å, with its bonds whole. A small v is a vacancy.", "band_gap_eV": {"HSE06": 3.14, "DD-r²SCAN": 3.5, "HISS": 3.68, "r²SCAN": 2.61}, "level_above_valence_band_eV": {"HSE06": 2.49, "DD-r²SCAN": 2.57, "HISS": 2.57, "r²SCAN": 2.25}, "distance_between_the_minima_u½Å": {"HSE06": 0.59, "DD-r²SCAN": 0.61, "HISS": 0.62, "r²SCAN": 0.58}, "longest_move_of_an_atom_Å": {"HSE06": 0.07, "DD-r²SCAN": 0.06, "HISS": 0.07, "r²SCAN": 0.06}, "part_of_each_relaxation_energy_from_ions_beyond_the_cell_eV": 0.09, "states": [{"charge": -1, "net_spin_μB": 1, "structure_in_HSE06": "One V lies on a 4-fold site of Si, with 1 H at 1.66 Å and 4 C at 1.97 to 2.08 Å. One H lies between the sites, with 1 V at 1.66 Å, 3 Si at 1.86 to 1.91 Å and 3 C at 2.22 to 2.23 Å. Those two atoms are 1.66 Å apart.", "relaxation_energy_eV": {"HSE06": 0.35, "DD-r²SCAN": 0.36, "HISS": 0.4, "r²SCAN": 0.31}, "phonon_energy_meV": {"HSE06": 80, "DD-r²SCAN": 79, "HISS": 84, "r²SCAN": 76}, "Huang_Rhys_factor": {"HSE06": 4.0, "DD-r²SCAN": 4.1, "HISS": 4.4, "r²SCAN": 3.7}}, {"charge": -2, "net_spin_μB": 2, "structure_in_HSE06": "One V lies on a 4-fold site of Si, with 1 H at 1.69 Å and 4 C at 2.05 to 2.11 Å. One H lies between the sites, with 1 V at 1.69 Å and 3 Si at 1.86 to 1.87 Å. Those two atoms are 1.69 Å apart.", "relaxation_energy_eV": {"HSE06": 0.35, "DD-r²SCAN": 0.36, "HISS": 0.4, "r²SCAN": 0.31}, "phonon_energy_meV": {"HSE06": 78, "DD-r²SCAN": 77, "HISS": 82, "r²SCAN": 74}, "Huang_Rhys_factor": {"HSE06": 4.1, "DD-r²SCAN": 4.2, "HISS": 4.5, "r²SCAN": 3.7}}], "electron_capture": {"reaction": "V_Si–H_i(-1) + e⁻ → V_Si–H_i(-2)", "centre": "repulsive", "energy_released_eV": {"HSE06": 0.65, "DD-r²SCAN": 0.94, "HISS": 1.11, "r²SCAN": 0.36}, "barrier_on_the_curves_eV": {"HSE06": 0.07, "r²SCAN": 0.0}, "Marcus's_barrier_eV": {"HSE06": 0.07, "DD-r²SCAN": 0.23, "HISS": 0.32, "r²SCAN": 0.0}, "emitted_light_eV": {"HSE06": 0.3, "DD-r²SCAN": 0.58, "HISS": 0.71}, "its_width_at_0_K_eV": {"DD-r²SCAN": 0.42, "HISS": 0.45}, "absorbed_light_that_frees_the_carrier_eV": {"HSE06": 1.01, "DD-r²SCAN": 1.29, "HISS": 1.51, "r²SCAN": 0.67}, "doubts_on_the_cross_section": "The coupling is that of one of several orbitals of nearly the same energy, so the carrier's own may differ.", "direct_multiphonon_cross_section_at_300_K_cm²": {"HSE06": 4e-18, "DD-r²SCAN": 5e-19, "HISS": 2e-19, "r²SCAN": 9.1e-18}, "its_range_among_the_hybrids_in_decades": 1.3, "in_HSE06": {"coupling_eV_per_u½Å": 0.032, "coupling_taken_at": "V_Si–H_i(-2)", "Sommerfeld_factor_at_300_K": 0.014, "coefficient_at_300_K_cm³_per_s": 7.8e-11, "cross_section_cm²": {"150 K": 1.1e-18, "450 K": 7.4e-18}, "its_activation_energy_near_300_K_eV": 0.04}}, "hole_capture": {"reaction": "V_Si–H_i(-2) + h⁺ → V_Si–H_i(-1)", "centre": "attractive", "energy_released_eV": {"HSE06": 2.49, "DD-r²SCAN": 2.57, "HISS": 2.57, "r²SCAN": 2.25}, "barrier_rests_on_an_extended_curve_in": "HSE06, HISS and r²SCAN", "barrier_on_the_curves_eV": {"HSE06": "over 2.5", "DD-r²SCAN": "over 2.5", "HISS": "over 2.5", "r²SCAN": "over 2.5"}, "Marcus's_barrier_eV": {"HSE06": "over 2.5", "DD-r²SCAN": "over 2.5", "HISS": "over 2.5", "r²SCAN": "over 2.5"}, "emitted_light_eV": {"HSE06": 2.13, "DD-r²SCAN": 2.21, "HISS": 2.17, "r²SCAN": 1.94}, "its_width_at_0_K_eV": {"HSE06": 0.42, "DD-r²SCAN": 0.42, "HISS": 0.45, "r²SCAN": 0.39}, "absorbed_light_that_frees_the_carrier_eV": {"HSE06": 2.84, "DD-r²SCAN": 2.92, "HISS": 2.97, "r²SCAN": 2.56}, "doubts_on_the_cross_section": "In HSE06 the capture releases over three times its relaxation energy, where one vibration gives far too little, and other routes usually take over. An attractive centre often captures much faster through its hydrogen-like states.", "direct_multiphonon_cross_section_at_300_K_cm²": {"HSE06": "under 1e-24", "DD-r²SCAN": "under 1e-24", "HISS": "under 1e-24", "r²SCAN": "under 1e-24"}, "in_HSE06": {"coupling_eV_per_u½Å": 0.0086, "coupling_taken_at": "V_Si–H_i(-1)", "Sommerfeld_factor_at_300_K": 27.0}}, "agreement_between_methods": {"the_level_lies": {"in the gap's upper half": "HSE06, DD-r²SCAN, HISS and r²SCAN"}, "the_lower_barrier_on_the_curves_is": {"the electron's": "HSE06, DD-r²SCAN, HISS and r²SCAN"}, "the_electron's_capture_is": {"inverted": "HSE06, DD-r²SCAN, HISS and r²SCAN"}, "the_hole's_capture_is": {"inverted": "HSE06, DD-r²SCAN, HISS and r²SCAN"}, "range_of_λ_among_the_hybrids_as_percent_of_its_mean": 13}, "atoms_in_HSE06": {"orbital_that_takes_the_carrier": "By Löwdin's projections at x = 0.5 and one k-point, which can make like atoms differ, it has 86% on V1 (mostly d), and 1% on the half of the atoms that is furthest from the defect.", "bonds_and_near_distances_that_change_most_Å_from_-1_to_-2": ["C1–V1 1.968 → 2.045", "C3–V1 2.009 → 2.062", "C2–V1 1.994 → 2.047", "Si4–C2 1.858 → 1.823", "C1–Si1 1.869 → 1.834", "V1–H1 1.661 → 1.694"], "columns": "atom | place at x = 0, in Å from the defect's middle | move to x = 1, in Å | moments at x = 0 and 1, in μB | Bader charges likewise", "nearest_atoms": ["H1 | 0.67 -0.39 0.29 | 0.02 0.01 0.02 | 0.00 0.01 | -0.55 -0.61", "V1 | -0.67 0.39 -0.29 | -0.01 0.03 0.00 | 0.95 1.75 | 1.67 1.50", "Si1 | 0.77 -2.16 -0.28 | -0.01 0.01 0.00 | 0.00 0.01 | 2.87 2.87", "Si2 | 0.77 -0.42 2.20 | -0.01 0.01 -0.03 | 0.01 0.01 | 2.86 2.86", "Si3 | 2.29 0.46 -0.28 | -0.03 0.00 0.00 | 0.01 0.01 | 2.87 2.87", "C1 | -0.81 -1.45 -0.99 | 0.01 -0.05 -0.01 | -0.01 0.02 | -2.58 -2.71", "C2 | 0.88 1.44 -0.96 | 0.04 0.03 -0.04 | 0.00 0.02 | -2.59 -2.71", "C3 | -0.79 0.49 1.71 | -0.02 0.00 0.05 | 0.00 0.01 | -2.60 -2.71", "C4 | -2.38 1.38 -0.94 | -0.04 0.03 -0.01 | 0.01 0.02 | -2.70 -2.75", "C5 | 2.33 -1.32 -0.94 | 0.00 0.00 0.00 | 0.00 0.00 | -2.84 -2.85", "C6 | 0.77 -2.23 1.62 | 0.00 -0.01 0.00 | 0.00 0.00 | -2.85 -2.86", "C7 | 2.33 0.48 1.62 | 0.01 0.01 0.01 | 0.00 0.00 | -2.85 -2.85", "Si4 | 0.79 1.37 -2.82 | 0.01 0.01 0.00 | 0.00 0.01 | 2.86 2.87"]}, "curves_in_HSE06": {"columns": "x | Q in u½Å | the cell's energy in eV above its own minimum, of V_Si–H_i(-1) | of V_Si–H_i(-2). Brackets mark a point that the curve leaves out, as one charge's electrons are changing their state there or before it, and a dash one that wasn't obtained.", "points": ["-2.97 | -1.77 | 2.610 | (3.972)", "-2.21 | -1.31 | 1.409 | 2.756", "-1.46 | -0.87 | 0.608 | 1.617", "-0.72 | -0.43 | 0.144 | 0.781", "0.00 | 0.00 | 0.000 | 0.261", "0.25 | 0.15 | 0.017 | 0.147", "0.50 | 0.30 | 0.067 | 0.065", "0.75 | 0.45 | 0.150 | 0.016", "1.00 | 0.59 | 0.265 | 0.000", "1.74 | 1.03 | 0.781 | 0.138", "2.54 | 1.51 | 1.635 | 0.595", "3.37 | 2.00 | (2.753) | 1.394", "4.26 | 2.53 | – | 2.593"]}, "host_crystal": {"primitive_cell_Å": ["3.0779 0.0000 0.0000", "-1.5390 2.6655 0.0000", "0.0000 0.0000 10.0772"], "supercell_matrix": [[0, 4, 0], [2, -1, -1], [-5, -2, 0]], "nearest_image_Å": 12.3, "means_over_directions_in_r²SCAN": {"optical_permittivity": 6.64, "static_permittivity": 10.0, "mean_longitudinal_optical_phonon_meV": 121}, "masses_of_one_band_and_valley_in_HSE06": {"electron": {"density_of_states": 0.35, "harmonic_mean": 0.34}, "hole": {"density_of_states": 1.6, "harmonic_mean": 0.68}}}, "run_times": ["HSE06 relaxation and search for lower electronic states in our DFT code, 3 runs (161 atoms): 34 to 52 s each on one H100.", "HSE06 in our DFT code: both charges' relaxations, the points of both curves, and the searches for lower electronic states (161 atoms): 354 s on one H100.", "HSE06 relaxation of the perfect supercell, and band edges in the primitive cell, in our DFT code (160 atoms): 14 s on one H200.", "HSE06 electron–phonon couplings with the band edges in our DFT code (161 atoms): 238 s on one H100.", "DD-r²SCAN in our DFT code: both charges' relaxations, the points of both curves, and the searches for lower electronic states (161 atoms): 412 s on one H100.", "DD-r²SCAN relaxation of the perfect supercell, and band edges in the primitive cell, in our DFT code (160 atoms): 15 s on one H200.", "HISS in our DFT code: both charges' relaxations, the points of both curves, and the searches for lower electronic states (161 atoms): 387 s on one H100.", "HISS relaxation of the perfect supercell, and band edges in the primitive cell, in our DFT code (160 atoms): 38 s on one H200.", "r²SCAN in our DFT code: both charges' relaxations, the points of both curves, and the searches for lower electronic states (161 atoms): 1,924 s on 32 vCPUs (AMD EPYC 9755).", "r²SCAN relaxation of the perfect supercell, and band edges in the primitive cell, in our DFT code (160 atoms): 17 s on 32 vCPUs (AMD EPYC)."]}